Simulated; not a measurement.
{"material": "amorphous SiO₂/largely crystalline HfO₂ with an oxide layer of 50% Al and 50% Hg", "family": "dipole layers between amorphous silica and largely crystalline hafnia", "design": {"dopant": "Hg", "codopant": "Al", "share": 50}, "added_cations_1e14_per_cm2": {"Al": 3.63, "Hg": 3.63}, "method": "Learned potentials made this structure. NEP89 quenched the two films, and PET-MAD relaxed them, and then, with every mass set to 25 u, melted the middle of the stack at 5000 K, held it at 3200 K for 4.5 ps, cooled it to 1400 K in 9 ps and then to 100 K, and relaxed it. r²SCAN at 500 eV (PAW, Γ point, dipole correction) then relaxed it for up to 12 steps, towards 0.12 eV/Å. Atoms tagged 0 stayed where the potentials put them, and those tagged 2 moved as one body. The undoped stacks' and crystalline oxides' values were calculated beforehand in the DFT code, with the same PAW files. A threshold shift is the vacuum step of a blank, which is the same stack with a layer of HfO₂, less this stack's.", "check_against_measurements": "This method missed its check: for six elements, differences between mean shifts were 0.32 V off, where 0.25 was allowed and predicting no change gives 0.44. That supports a large change's direction, and not its size. The other quantities are unchecked. Measured with Al alone, in other stacks: +40 mV for each 10¹⁴/cm² (Suarez-Segovia et al., IEEE Electron Device Letters), and +0.12 V for 0.56 nm of its oxide (Zheng et al., IEEE Transactions on Electron Devices, 2022). No measured shift was compared for Hg.", "limits": "There is no silicon channel, gate metal or fixed charge, and the layer was put at the interface by hand. The potentials have no explicit long-range electrostatics. PET-MAD's energies favour large dipoles more than r²SCAN's do, so it probably exaggerates differences between layers. The slab's free faces can set its gap. The melt's height is fixed by an assumed volume for each oxide, which the added thickness mostly repeats.", "note": "This is one small glass. Its step scatters from glass to glass by 0.6 to 1.2 V, depending on the layer, so only the mean of many is a prediction. A state's shares are as the DFT code divides it among the atoms, and another division would give other shares.", "zero_of_the_shifts": "The blank only adds HfO₂ to HfO₂, which should shift nothing, yet its vacuum step lies 0.26 ± 0.05 V from that of the stack with no layer, for an unknown cause. So the zero of these shifts is unsure by about that much, and those from the blank were mostly more negative than the measured ones.", "threshold_shift_of_all_cells_V": {"mean": -0.323, "standard_error": 0.075, "cells": 103, "mean_from_the_stack_with_no_layer": -0.052}, "r2SCAN": {"vacuum_step_hafnia_less_silica_eV": -1.987, "slab_gap_eV": 0.829, "highest_filled_state_shares": {"O": 0.94, "Si": 0.0, "Hf": 0.02, "Al": 0.01, "Hg": 0.01}, "lowest_empty_state_shares": {"O": 0.5, "Si": 0.01, "Hf": 0.02, "Al": 0.01, "Hg": 0.45}, "threshold_shift_V": 0.96, "largest_force_left_eV_per_angstrom": 1.367, "dopants": {"Al": {"effective_coordination_number": 4.32, "oxygen_bond_angstrom": 1.809, "share_of_its_oxygens_on_Si": 0.25, "share_of_its_oxygens_on_Hf": 0.62}, "Hg": {"effective_coordination_number": 2.42, "oxygen_bond_angstrom": 2.147, "share_of_its_oxygens_on_Si": 0.3, "share_of_its_oxygens_on_Hf": 0.6}}, "Si_O_Si_bridges": 44, "oxygens_on_one_Si": 8, "O_O_bonds": 0}, "structure_from_the_learned_potentials": {"cell_angstrom": [10.5, 10.5, 29.0], "elements": "O Si O Si O O O O O O Si O Si O O O O Si O Si O O O Si O O Si O O O O Si Si Si O O Si O Si O O O O O O O Si Si Si O Si O Si Si O Si O O O O Si O Si Si O O O O O O Si O O Hf O O O O O O O Hf O O Hf O O Hf Hf Hf Hf O O O O O Hf O O O O O Hf O Hf Hf Hf O Hf O Hf Hf O O O Hf O Hf Hf O O O O Hf O O O O O O Hf O O Hf O O Hf O O Hf Hf O O O Al O O O O Hg Al O O O Hg O Al Al O Hg O Hg", "tags": "100011000101101101011011100110011111000111001110001001111000010000000100112112122211122211122211212112212121122112112112212212222112221121122211111111111111111111", "positions_angstrom": [[0.959, 3.462, 10.269], [8.499, 0.38, 6.553], [6.005, 5.307, 8.145], [9.253, 5.872, 7.088], [9.186, 4.616, 11.319], [6.972, 3.74, 10.037], [2.183, 1.842, 8.333], [8.112, 10.235, 7.996], [0.698, 2.908, 6.413], [6.427, 8.934, 9.487], [9.8, 2.844, 7.26], [0.238, 6.187, 10.211], [0.958, 2.014, 9.477], [5.594, 0.103, 7.526], [5.137, 5.371, 15.007], [9.11, 10.184, 11.387], [1.512, 9.627, 8.002], [6.706, 7.929, 10.766], [10.091, 1.973, 8.597], [9.58, 7.263, 9.814], [5.154, 2.984, 16.82], [7.318, 10.379, 5.541], [6.905, 0.905, 9.901], [4.368, 4.406, 13.92], [6.501, 8.629, 12.193], [7.854, 5.862, 6.255], [1.434, 7.113, 6.238], [3.494, 8.748, 12.685], [2.89, 8.731, 9.905], [1.994, 0.681, 5.973], [9.397, 4.352, 7.626], [2.62, 8.222, 11.441], [0.108, 9.803, 10.821], [1.2, 4.94, 13.972], [3.025, 6.634, 11.16], [4.445, 4.474, 9.941], [5.011, 2.874, 6.338], [5.503, 6.865, 6.037], [4.252, 7.87, 6.045], [8.243, 7.327, 10.721], [5.631, 6.716, 10.625], [0.901, 0.692, 10.437], [9.069, 6.907, 8.351], [4.816, 9.271, 5.329], [10.252, 8.728, 9.665], [4.586, 5.12, 12.492], [7.97, 3.564, 11.342], [2.5, 8.381, 8.394], [2.096, 2.129, 6.729], [8.59, 2.023, 6.53], [4.406, 5.739, 11.034], [5.71, 4.23, 5.757], [5.738, 3.947, 9.021], [0.267, 4.773, 11.035], [7.195, 3.514, 12.73], [7.911, 0.819, 11.215], [1.125, 5.104, 12.359], [1.685, 7.072, 7.858], [0.053, 6.23, 6.12], [9.991, 10.393, 6.247], [1.025, 9.971, 6.472], [2.931, 10.414, 17.976], [6.66, 10.376, 8.708], [6.28, 5.552, 6.544], [3.852, 8.416, 7.512], [5.303, 1.534, 5.456], [3.381, 3.003, 6.304], [5.571, 2.79, 7.882], [1.128, 8.597, 5.644], [1.097, 8.883, 11.776], [5.718, 0.02, 5.903], [2.946, 6.941, 5.553], [0.976, 3.167, 16.57], [4.638, 9.017, 18.003], [6.382, 9.196, 21.851], [4.603, 5.209, 20.025], [9.76, 7.958, 18.11], [6.38, 3.949, 21.852], [4.832, 2.874, 13.841], [8.132, 3.623, 23.663], [8.132, 8.874, 23.664], [4.63, 5.063, 22.146], [1.119, 7.81, 19.811], [10.422, 3.027, 19.062], [9.668, 1.314, 19.333], [9.881, 9.197, 21.847], [1.138, 1.18, 23.611], [8.13, 10.312, 22.137], [9.937, 7.146, 16.264], [3.043, 1.178, 19.53], [6.868, 2.061, 16.644], [9.884, 1.222, 21.656], [4.632, 1.18, 23.61], [2.878, 3.95, 21.853], [5.918, 0.151, 17.727], [7.793, 1.988, 18.579], [4.632, 10.31, 22.138], [2.546, 2.863, 18.664], [1.129, 3.62, 23.671], [0.801, 8.907, 16.243], [5.919, 5.302, 17.854], [6.381, 6.473, 21.661], [2.88, 7.726, 23.242], [8.14, 5.782, 19.913], [2.88, 2.474, 23.238], [4.341, 3.892, 18.337], [9.881, 2.476, 23.239], [2.741, 4.458, 14.306], [1.138, 9.224, 18.299], [1.127, 8.874, 23.665], [1.131, 5.061, 22.145], [10.043, 6.433, 19.436], [8.126, 10.474, 20.1], [2.884, 1.227, 21.65], [10.153, 0.197, 17.722], [2.806, 6.601, 19.467], [4.627, 3.621, 23.666], [6.244, 6.486, 19.474], [6.209, 6.492, 16.272], [9.884, 3.946, 21.852], [8.124, 1.184, 23.608], [1.164, 5.238, 20.002], [1.137, 6.433, 23.614], [1.13, 10.313, 22.137], [8.986, 8.983, 15.336], [2.886, 6.476, 21.658], [2.88, 9.201, 21.856], [9.881, 6.472, 21.661], [8.133, 6.432, 23.616], [8.367, 3.189, 16.155], [6.396, 0.904, 19.528], [6.379, 1.223, 21.652], [4.632, 8.87, 23.664], [6.382, 7.724, 23.242], [10.456, 4.027, 14.324], [4.875, 2.343, 19.556], [9.881, 7.729, 23.24], [4.575, 7.729, 19.622], [4.719, 8.011, 16.108], [6.379, 2.475, 23.236], [8.133, 5.062, 22.143], [4.631, 6.43, 23.62], [6.733, 1.195, 14.955], [2.751, 7.947, 17.907], [10.079, 10.234, 15.958], [10.201, 1.211, 15.111], [4.622, 10.326, 20.021], [2.788, 5.208, 17.964], [6.458, 7.809, 17.961], [7.691, 8.996, 13.765], [6.41, 2.126, 13.503], [8.774, 2.171, 11.103], [8.12, 6.509, 15.848], [6.903, 0.811, 12.441], [3.074, 10.403, 13.928], [1.126, 0.203, 19.923], [1.143, 4.033, 18.156], [9.98, 2.908, 15.575], [0.036, 5.581, 17.638], [2.216, 1.764, 15.512], [1.029, 6.391, 14.845], [2.883, 7.247, 15.446]]}, "structure_after_r2SCAN": {"cell_angstrom": [10.5, 10.5, 29.0], "elements": "O Si O Si O O O O O O Si O Si O O O O Si O Si O O O Si O O Si O O O O Si Si Si O O Si O Si O O O O O O O Si Si Si O Si O Si Si O Si O O O O Si O Si Si O O O O O O Si O O Hf O O O O O O O Hf O O Hf O O Hf Hf Hf Hf O O O O O Hf O O O O O Hf O Hf Hf Hf O Hf O Hf Hf O O O Hf O Hf Hf O O O O Hf O O O O O O Hf O O Hf O O Hf O O Hf Hf O O O Al O O O O Hg Al O O O Hg O Al Al O Hg O Hg", "tags": "100011000101101101011011100110011111000111001110001001111000010000000100112112122211122211122211212112212121122112112112212212222112221121122211111111111111111111", "positions_angstrom": [[0.904, 3.415, 10.274], [8.499, 0.38, 6.553], [6.005, 5.307, 8.145], [9.253, 5.872, 7.088], [9.089, 4.563, 11.429], [6.948, 3.696, 10.059], [2.183, 1.842, 8.333], [8.112, 10.235, 7.996], [0.698, 2.908, 6.413], [6.379, 8.91, 9.46], [9.8, 2.844, 7.26], [0.16, 6.102, 10.275], [0.962, 1.981, 9.46], [5.594, 0.103, 7.526], [5.114, 4.638, 14.914], [9.224, 10.108, 11.373], [1.512, 9.627, 8.002], [6.655, 7.879, 10.694], [10.091, 1.973, 8.597], [9.567, 7.218, 9.82], [5.094, 2.175, 16.7], [7.318, 10.379, 5.541], [6.952, 0.854, 9.944], [4.235, 3.965, 13.715], [6.458, 8.572, 12.146], [7.854, 5.862, 6.255], [1.434, 7.113, 6.238], [3.611, 8.519, 12.646], [2.92, 8.694, 9.908], [1.994, 0.681, 5.973], [9.397, 4.352, 7.626], [2.632, 8.14, 11.406], [0.214, 9.743, 10.806], [1.105, 4.349, 13.921], [2.949, 6.542, 11.13], [4.417, 4.433, 9.904], [5.011, 2.874, 6.338], [5.503, 6.865, 6.037], [4.252, 7.87, 6.045], [8.206, 7.324, 10.701], [5.58, 6.653, 10.684], [0.956, 0.644, 10.405], [9.069, 6.907, 8.351], [4.816, 9.271, 5.329], [10.339, 8.635, 9.694], [4.423, 4.966, 12.464], [7.913, 3.466, 11.371], [2.5, 8.381, 8.394], [2.096, 2.129, 6.729], [8.59, 2.023, 6.53], [4.342, 5.657, 11.012], [5.71, 4.23, 5.757], [5.738, 3.947, 9.021], [0.166, 4.673, 11.053], [7.048, 3.278, 12.721], [8.052, 0.728, 11.179], [1.012, 4.91, 12.408], [1.685, 7.072, 7.858], [0.053, 6.23, 6.12], [9.991, 10.393, 6.247], [1.025, 9.971, 6.472], [2.872, 9.864, 17.681], [6.66, 10.376, 8.708], [6.28, 5.552, 6.544], [3.852, 8.416, 7.512], [5.303, 1.534, 5.456], [3.381, 3.003, 6.304], [5.571, 2.79, 7.882], [1.128, 8.597, 5.644], [1.184, 8.85, 11.808], [5.718, 0.02, 5.903], [2.946, 6.941, 5.553], [0.946, 2.521, 16.465], [4.589, 8.263, 17.958], [6.286, 8.428, 21.699], [4.517, 4.448, 19.869], [9.663, 7.297, 18.039], [6.283, 3.181, 21.7], [4.58, 2.419, 13.342], [8.036, 2.855, 23.511], [8.036, 8.107, 23.512], [4.534, 4.296, 21.994], [1.026, 7.062, 19.724], [10.315, 2.296, 18.87], [9.556, 0.592, 19.131], [9.784, 8.429, 21.695], [1.042, 0.413, 23.458], [8.034, 9.544, 21.985], [9.829, 6.455, 16.186], [2.953, 0.501, 19.396], [6.704, 1.033, 16.437], [9.788, 0.455, 21.504], [4.536, 0.413, 23.458], [2.782, 3.182, 21.701], [5.914, -0.601, 17.53], [7.642, 1.315, 18.373], [4.536, 9.543, 21.986], [2.456, 2.191, 18.545], [1.033, 2.853, 23.518], [0.786, 8.129, 16.183], [5.828, 4.589, 17.689], [6.285, 5.706, 21.509], [2.784, 6.959, 23.09], [8.045, 5.02, 19.758], [2.784, 1.706, 23.086], [4.267, 3.206, 18.188], [9.785, 1.709, 23.086], [2.665, 3.976, 14.206], [1.002, 8.478, 18.236], [1.03, 8.106, 23.512], [1.035, 4.294, 21.993], [9.931, 5.728, 19.334], [8.024, 9.781, 19.924], [2.787, 0.459, 21.498], [10.118, -0.474, 17.524], [2.726, 5.887, 19.379], [4.53, 2.853, 23.514], [6.162, 5.722, 19.349], [6.107, 5.829, 16.14], [9.788, 3.178, 21.699], [8.028, 0.416, 23.456], [1.065, 4.486, 19.821], [1.041, 5.666, 23.462], [1.033, 9.545, 21.985], [9.004, 8.431, 15.174], [2.789, 5.709, 21.506], [2.783, 8.434, 21.704], [9.784, 5.705, 21.508], [8.036, 5.665, 23.464], [8.467, 1.635, 15.66], [6.316, 0.229, 19.401], [6.283, 0.456, 21.5], [4.536, 8.103, 23.512], [6.286, 6.957, 23.09], [10.482, 3.255, 14.125], [4.765, 1.629, 19.402], [9.785, 6.961, 23.088], [4.512, 6.972, 19.557], [4.604, 7.316, 16.007], [6.283, 1.708, 23.084], [8.037, 4.295, 21.991], [4.535, 5.662, 23.468], [5.914, 0.542, 14.655], [2.707, 7.357, 17.914], [10.225, 9.522, 15.791], [10.852, 0.39, 14.937], [4.528, 9.593, 19.791], [2.729, 4.553, 17.813], [6.36, 7.106, 17.87], [7.751, 8.615, 13.624], [6.245, 1.807, 13.317], [8.815, 2.134, 11.114], [8.014, 5.878, 15.704], [7.138, 0.592, 12.473], [4.072, 10.147, 13.754], [1.058, -0.521, 19.74], [1.044, 3.388, 18.058], [10.173, 2.021, 15.309], [-0.105, 4.896, 17.521], [2.494, 0.92, 16.068], [0.872, 5.688, 14.92], [2.742, 6.602, 15.417]]}, "run_times": ["melt and quench of 2 cells with the learned potential PET-MAD, 64 runs (162 atoms): 2,296 to 6,358 s each on 4 vCPUs (AMD EPYC, Intel Xeon).", "r²SCAN relaxation, 126 runs (162 atoms): 115 to 1,462 s each on 16 vCPUs (AMD EPYC, Intel Xeon).", "HSE06 single point, 4 runs (162 atoms): 617 to 666 s each on 16 vCPUs (AMD EPYC)."]}